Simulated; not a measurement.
{"formula": "Sc3Mg3Pt2", "space_group": "P-62m", "property": "electric field gradients and quadrupole couplings", "method": {"name": "r²SCAN", "program": "dft", "known_error": "These runs use's own PAW data, which differ from the ground state's."}, "notes": ["The gradients are for atoms at rest. Vzz is the tensor's principal value of largest size. A coupling is the size of eQVzz/h, for the isotope's tabulated quadrupole moment Q (Stone, IAEA, INDC(NDS)-0833, 2021).", "Spin–orbit coupling is left out, which can move the gradients at and beside Pt. In our tests it moved some heavy elements' by next to nothing, and Bi's in Bi₂Se₃ by over half.", "We haven't compared a gradient at Pt with measurement, so the known error doesn't cover it."], "caution": "Some of these results are doubtful; see the notes after them.", "values": {"sites": {"Sc": {"Vzz_1e21_V_per_m2": 4.71, "asymmetry": 0.33, "isotope": "45Sc", "quadrupole_coupling_size_MHz": 25.1, "highest_NQR_line_MHz": 5.31}, "Mg": {"Vzz_1e21_V_per_m2": -1.64, "asymmetry": 0.89, "isotope": "25Mg", "quadrupole_coupling_size_MHz": 7.9, "highest_NQR_line_MHz": 2.13}, "Pt": {"Vzz_1e21_V_per_m2": 23.5, "asymmetry": 0.0, "Vzz_axis": "along c"}}}, "structure": {"cell": {"a": 7.488, "c": 3.365}, "sites": [["Sc", "3f", 0.4287, 0, 0], ["Mg", "3g", 0.7675, 0, 0.5], ["Pt", "2d", "1/3", "2/3", 0.5]], "relaxed_in": "r²SCAN", "starting_structure": "a calculated one, made by putting other elements into a structure from the Materials Project or the Crystallography Open Database and relaxing it with the learned potential PET-OMat"}, "ground_state": {"method": "r²SCAN", "program": "dft", "energy_above_hull_meV_per_atom": 25, "magnetic_order": "none"}, "notes_on_the_results": {"notes": ["By Löwdin's projections in the DFT code, Pt's d orbitals hold 9.11 electrons, and dxy + dx²−y² − (dxz + dyz)/2 − dz² is −0.01, with z along the axis of Vzz. These counts move charge from anions to cations, so they compare only between sites with like neighbours, and to about 0.03 electron. A positive imbalance makes Vzz more positive, but uneven p orbitals, which aren't counted, often outweigh it.", "The gradient at Pt is what is left of large parts that cancel.", "At Sc and Mg, a coarser mesh of k-points may change the gradient by up to a quarter, or by 0.04 × 10²¹ V/m² where it is small.", "Where the asymmetry is near 1, Vzz's sign and axis say little."]}, "run_times": {"this_property": ["r²SCAN single point with electric field gradients (8 atoms, 2,904 k-points): 98 s on 4 vCPUs (Intel Xeon).", "r²SCAN single point with electric field gradients on a coarser k-mesh as a check (8 atoms, 1,539 k-points): 25 s on 4 vCPUs (Intel Xeon).", "r²SCAN single point (8 atoms, 735 k-points): 21 s on 4 vCPUs (AMD EPYC).", "Together these used 9.6 vCPU-minutes."]}}